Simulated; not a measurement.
{"formula": "CdTiO3", "space_group": "R-3", "property": "large polarons", "method": {"name": "r²SCAN, by Fröhlich's model and Feynman's solution of it, from the band masses, the Born charges and the vibrations at Γ", "program": "dft", "known_error": "In our tests on six simple semiconductors and halides, the electrons' coupling lay within 20% of the value that follows from measurements in five (listed by Devreese, arXiv:cond-mat/0004497) and was half of it in CuCl (whose measured phonon we took from memory), and holes, edges of d or f bands and compounds of Pb, Bi or Po weren't tested."}, "notes": ["Masses are in electron masses, at the polar phonons' energy from each band edge, and α is the Fröhlich coupling. The model leaves out short-range forces, which can trap a carrier whatever its α.", "Here k is in the reciprocal vectors of the cell that is given.", "The remaining notes are on the crystal's structure and ground state.", "In a wide-gap oxide of Ti, V, Nb, Ta, Mo or W, the gap in r²SCAN is typically 0 to 15% below the measured edge of absorption, by our tests."], "caution": "Some of these results are doubtful; see the notes after them.", "values": {"electron_frohlich_coupling": 3.1, "electron_polaron_binding_meV": 247, "electron_polaron_mass_m_e": 5.1, "hole_frohlich_coupling": null, "hole_polaron_binding_meV": null, "hole_polaron_mass_m_e": null, "mean_longitudinal_polar_phonon_meV": 75}, "structure": {"cell": {"a": 5.247, "c": 14.866}, "sites": [["Cd", "6c", 0, 0, 0.1368], ["Ti", "6c", 0, 0, 0.3505], ["O", "18f", 0.0112, 0.3896, 0.9259]], "relaxed_in": "r²SCAN", "starting_structure": "a calculated one from the Materials Project"}, "ground_state": {"method": "r²SCAN", "program": "dft", "energy_above_hull_meV_per_atom": 0, "magnetic_order": "none"}, "notes_on_the_results": {"notes": ["ε∞ is 5.18 and ε₀ is 20.6, and 1/ε∞ − 1/ε₀, as a mean over directions, is 0.144. The longitudinal polar modes that screen most lie between 40 and 92 meV.", "Electrons, at a point near k = (0, 0.29, 0.14): the conductivity mass is 2.2, and α uses ⟨√m⟩² = 2.5. Summed over the polar modes, α is 3.10, and with a mean phonon of 76 meV the length √(ħ/2mω) is 4.5 Å. The polaron is bound by 247 meV, and its mass is 5.1. With the band's anisotropy, the coupling is taken to add to the polaron's mass as α = 3.73 would in a round band. By direction and band, the masses run from about 1.2 to 6.7 or more, so one mass stands for them only roughly. So heavy a carrier, with so short a length, may really be a small polaron, which this model doesn't describe.", "Holes, at a point near k = (0.51, −0.48, 0.44): the conductivity mass is 1.8, and α uses ⟨√m⟩² = 2.0. Summed over the polar modes, α is 2.79, and with a mean phonon of 75 meV the length √(ħ/2mω) is 5.1 Å. The polaron is bound by 217 meV, and its mass is 3.4. With the band's anisotropy, the coupling is taken to add to the polaron's mass as α = 3.12 would in a round band. By direction and band, the masses run from about 1.0 to 4.0 or more, so one mass stands for them only roughly. So heavy a carrier, with so short a length, may really be a small polaron, which this model doesn't describe. None of these numbers for the holes counts as a value, since in r²SCAN another valley at a point near k = (0.03, 0, 0.54), or a flat stretch of the band, lies within 0.05 eV of their edge, and the model leaves that out."]}, "run_times": {"this_property": ["r²SCAN DFPT Γ-point phonons, permittivity and Born charges with their ground state (10 atoms, 98 k-points, further k-points of its own for the field's response): 17 s on 16 vCPUs (AMD EPYC).", "r²SCAN single point with band energies, 2 runs (10 atoms, 98 k-points, bands at 393 k-points): 7 to 8 s each on 16 vCPUs (AMD EPYC).", "r²SCAN single point with band energies, 2 runs (10 atoms, 98 k-points): 6 s (bands at 1 k-point) and 6 s (bands at 15 k-points) on 4 vCPUs (AMD EPYC).", "Together these used 9.3 vCPU-minutes."]}}